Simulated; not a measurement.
{"reaction": "IrCp(CO)(NH3) → IrCp(NH3) + CO", "what": "Loss of CO from ammine(carbonyl)(cyclopentadienyl)iridium as a neutral molecule, in the gas", "ligands": {"Cp": "cyclopentadienyl", "CO": "carbonyl", "NH3": "ammine"}, "about": "Each species is calculated as one uncharged molecule in vacuum, in its lowest form found, whatever its form in a real solid, liquid or vapour. Molecules are chosen to fill series, and some have never been made.", "series": ["Loss of CO from MCp(CO)(NH3) as a neutral molecule, in the gas", "Loss of CO from IrCp(CO)Z (Z neutral) as a neutral molecule, in the gas"], "method": {"program": "Our DFT code, in Gaussian basis sets, with all electrons and scalar relativity (X2C).", "structures": "Shapes, conformers and spins were searched with the learned potential OrbMol-v2. The lowest few of each spin were then relaxed in PBE0-D3(BJ), which also gave the harmonic vibrations. That used x2c-TZVPPall on C and H, and the energies' basis on other atoms.", "energies": "Single points on those structures, each with a search for lower electronic states, in x2c-TZVPPall (quadruple zeta from K on) with added diffuse functions, and with no counterpoise correction. Open shells are unrestricted, and so is a singlet where that lowers it. Each species has the spin that is lowest in ωB97M-V, which is the main method. ωB97M(2) is a double hybrid. Its second-order term can fail badly for a partly filled d shell, above all in the first row.", "CCSD(T)": "On restricted Hartree–Fock orbitals, in x2c-TZVPPall, plus MP2's change on going to x2c-QZVPPall with added diffuse functions. Hf to Hg instead have cc-pwCVTZ-PP and cc-pwCVQZ-PP, with core potentials. The valence is correlated, with any shells just under it, and the rest is frozen. It isn't extrapolated to a complete basis.", "ωB97M-V in PySCF": "A repeat in a second code, PySCF, on the same structures, in def2-TZVPPD, which has core potentials beyond Kr and otherwise no relativity.", "thermal_terms": "An ideal gas at 1 bar, of rigid rotors with PBE0-D3(BJ)'s unscaled harmonic vibrations. The entropy of modes under about 100 cm⁻¹ is damped by Grimme's formula. Only one conformer counts, so entropies and free energies of floppy molecules are rough. All the methods share these terms, and the spin–orbit shift.", "charges_and_bond_orders": "Intrinsic charges and spin populations come from our DFT code's own form of intrinsic atomic orbitals, and bond orders are Wiberg–Mayer indices in similar orbitals.", "spin_orbit_coupling": "Its shift is that of self-consistent two-component PBE0, in a triple-zeta basis with spin–orbit core potentials on heavy atoms. A light degenerate radical has its first-order lowering instead, and a free F, Cl or Br atom has its hydride's shift plus that lowering (an atom's from our DFT code's built-in PBE atom)."}, "check_against_measurements": "This reaction counts as unchecked, as the check had too few cases like it. On 25 measured binding enthalpies of neutral ligands (mostly CO on transition metals, and amines and ethers on group 13), ωB97M-V is off by a mean of 13 kJ/mol (12%), and misses the marks that were set beforehand.", "check_of_the_search": "Of 139 random reactions that were searched again, with 2.5 times the effort and other random starts, 0 of 263 species and 2 of 32 saddles came out over 4 kJ/mol lower. The largest fall in a barrier was 41 kJ/mol (13%). The reaction enthalpies moved by a mean of 0.1 kJ/mol (0.04%). That leaves out 1 whose repeat hadn't ended.", "products_less_reactants": {"enthalpy_at_298_K_kJ_per_mol": {"ωB97M-V": 258.5, "PBE0-D3(BJ)": 291.7, "r²SCAN-D4": 300.4, "ωB97M(2)": 286.0, "CCSD(T)": 272.3, "ωB97M-V in PySCF": 251.5}, "agreement": "The 6 values agree on its sign. They span 49 kJ/mol, or 19% of ωB97M-V's.", "its_parts_kJ_per_mol": {"ωB97M-V electronic energy": 275.2, "spin–orbit shift": -7.6, "PBE0-D3(BJ) zero-point energy": -13.1, "heating to 298 K": 3.9}, "PBE0-D3(BJ)_entropy_at_298_K_J_per_mol_K": 175, "ωB97M-V_Gibbs_energy_at_1_bar_kJ_per_mol": {"298 K": 206, "500 K": 170, "700 K": 134}, "D3(BJ)_dispersion's_part_of_PBE0's_value_kJ_per_mol": 9.5}, "the_broken_bond_in_PBE0-D3(BJ)": {"ligand": "CO", "distances_Å": {"Ir–C": 1.806}, "bond_order": 1.37, "relaxed_force_constant_N_per_m": 493, "ligand's_intrinsic_charge_e": -0.28, "ligand's_Bader_charge_e": -0.34, "electronic_energy_to_part_the_unrelaxed_fragments_kJ_per_mol": 335, "their_relaxation_afterwards_kJ_per_mol": {"the rest": -18, "the ligand": -8}}, "ceilings_on_the_rate": {"method": "A rough ceiling, as no path was searched: the equilibrium constant, times the rate at which the two products would rejoin if every collision of hard spheres 5 Å across did so, and at most kT/h. A barrier to rejoining, a change of spin or the need to line up makes the real rate lower, perhaps by powers of ten. It's the forward rate alone, in the high-pressure limit, so a small molecule at a reactor's pressure can be far slower, and a surface far faster. The rates aren't checked against measurements, and an error of 10 kJ/mol changes one 8-fold at 300 °C. The methods share their entropies, whose error can be tenfold too, and isn't in the spread.", "200 °C": {"log10_of_the_rate_per_s": {"ωB97M-V": -9.4, "PBE0-D3(BJ)": -13.1, "r²SCAN-D4": -14.0, "ωB97M(2)": -12.5, "CCSD(T)": -10.9}, "spread_across_methods_in_powers_of_ten": 4.6, "in_ωB97M-V": {"set_by": "the products' parting", "ΔH_kJ_per_mol": 258, "log10_of_the_prefactor_of_exp(−ΔH/RT)_per_s": 19.1}}, "300 °C": {"log10_of_the_rate_per_s": {"ωB97M-V": -4.5, "PBE0-D3(BJ)": -7.5, "r²SCAN-D4": -8.3, "ωB97M(2)": -7.0, "CCSD(T)": -5.7}, "spread_across_methods_in_powers_of_ten": 3.8, "in_ωB97M-V": {"set_by": "the products' parting", "ΔH_kJ_per_mol": 257, "log10_of_the_prefactor_of_exp(−ΔH/RT)_per_s": 19.0}}, "400 °C": {"log10_of_the_rate_per_s": {"ωB97M-V": -1.0, "PBE0-D3(BJ)": -3.6, "r²SCAN-D4": -4.2, "ωB97M(2)": -3.1, "CCSD(T)": -2.1}, "spread_across_methods_in_powers_of_ten": 3.3, "in_ωB97M-V": {"set_by": "the products' parting", "ΔH_kJ_per_mol": 257, "log10_of_the_prefactor_of_exp(−ΔH/RT)_per_s": 18.9}}}, "species": [{"species": "IrCp(CO)(NH3)", "name": "ammine(carbonyl)(cyclopentadienyl)iridium", "formula": "C6H8IrNO", "spin": "singlet", "spins_tried": ["singlet", "triplet"], "starts_relaxed": {"by the learned potential": 30, "by DFT, until clearly higher": 4}, "in_PBE0-D3(BJ)": {"bonds_to_the_centre": [{"ligand": "Cp", "count": 1, "binds": "by 5 of its 5 possible donor atoms", "distances_Å": {"Ir–C": [2.175, 2.179, 2.284, 2.305, 2.306]}, "sum_of_those_bonds'_orders": 1.31, "ligand's_intrinsic_charge_e": -0.5}, {"ligand": "CO", "count": 1, "distances_Å": {"Ir–C": 1.806}, "bond_order": 1.37, "relaxed_force_constant_N_per_m": 493, "ligand's_intrinsic_charge_e": -0.28}, {"ligand": "NH3", "count": 1, "distances_Å": {"Ir–N": 2.123}, "bond_order": 0.44, "relaxed_force_constant_N_per_m": 180, "ligand's_intrinsic_charge_e": 0.27}], "angles_degrees": {"C–Ir–Cp": [140], "C–Ir–N": [88], "Cp–Ir–N": [131]}, "centre's_charge_e": {"intrinsic": 0.51, "Bader": 0.45}, "dipole_moment_D": 4.96, "highest_filled_level_eV": -4.62, "orbital_gap_eV": 3.67, "zero_point_energy_kJ_per_mol": 346.9, "entropy_at_298_K_J_per_mol_K": 413, "strongest_harmonic_infrared_bands_[cm⁻¹,km/mol]": [[783, 56], [1252, 111], [2019, 1102], [3602, 37], [3612, 32]], "atoms_Å": "Ir 0.000 0.000 0.000; C -1.545 -1.425 0.559; C -0.291 -2.121 0.404; C 0.582 -1.702 1.442; C -0.114 -0.696 2.173; C -1.449 -0.580 1.697; H -2.425 -1.581 -0.045; H -0.081 -2.877 -0.335; H 1.583 -2.055 1.627; H 0.295 -0.145 3.008; H -2.224 0.049 2.102; C -0.061 0.347 -1.771; O -0.075 0.611 -2.903; N 1.074 1.812 0.260; H 0.517 2.495 0.759; H 1.929 1.656 0.780; H 1.333 2.223 -0.628"}}, {"species": "IrCp(NH3)", "name": "ammine(cyclopentadienyl)iridium", "formula": "C5H8IrN", "spin": "triplet", "⟨S²⟩_in_ωB97M-V": 2.006, "spins_tried": ["singlet", "triplet"], "electronic_energies_of_other_low_spins_over_this_one_kJ_per_mol": {"broken-symmetry singlet (a mixture of spins, with ⟨S²⟩ = 0.98 in ωB97M-V)": {"ωB97M-V": 24.8, "PBE0-D3(BJ)": 26.0, "r²SCAN-D4": 23.5, "ωB97M(2)": 24.7}}, "starts_relaxed": {"by the learned potential": 82, "by DFT, until clearly higher": 3}, "in_PBE0-D3(BJ)": {"bonds_to_the_centre": [{"ligand": "Cp", "count": 1, "binds": "by 5 of its 5 possible donor atoms", "distances_Å": {"Ir–C": [2.149, 2.171, 2.233, 2.267, 2.292]}, "sum_of_those_bonds'_orders": 1.83, "ligand's_intrinsic_charge_e": -0.49}, {"ligand": "NH3", "count": 1, "distances_Å": {"Ir–N": 2.108}, "bond_order": 0.46, "relaxed_force_constant_N_per_m": 177, "ligand's_intrinsic_charge_e": 0.23}], "angles_degrees": {"Cp–Ir–N": [146]}, "centre's_charge_e": {"intrinsic": 0.26, "Bader": 0.15}, "centre's_intrinsic_spin_population": 1.48, "dipole_moment_D": 4.44, "highest_filled_level_eV": -4.17, "orbital_gap_eV": 3.17, "zero_point_energy_kJ_per_mol": 320.4, "entropy_at_298_K_J_per_mol_K": 391, "strongest_harmonic_infrared_bands_[cm⁻¹,km/mol]": [[787, 49], [1213, 136], [1650, 49], [3587, 42], [3599, 40]], "atoms_Å": "Ir 0.000 0.000 0.000; C 0.971 1.215 1.650; C 1.511 1.673 0.414; C 2.143 0.580 -0.236; C 1.984 -0.576 0.593; C 1.258 -0.178 1.760; H 0.444 1.813 2.375; H 1.446 2.680 0.032; H 2.662 0.617 -1.180; H 2.396 -1.555 0.406; H 1.009 -0.812 2.596; N -1.779 0.609 -0.952; H -2.574 0.086 -0.603; H -1.715 0.441 -1.950; H -1.966 1.594 -0.812"}}, {"species": "CO", "name": "carbon monoxide", "formula": "CO", "smiles": "[C-]#[O+]", "spin": "singlet"}], "run_times": ["search over shapes, conformers and spins, with the learned potential OrbMol-v2, 3 runs (2 to 17 atoms): 11 to 163 s each on 4 vCPUs (AMD EPYC, Intel Xeon).", "PBE0-D3(BJ) relaxations and vibrations, in our DFT code, 2 runs (15 to 17 atoms): 770 to 1,077 s each on 8 vCPUs (AMD EPYC).", "single points in four functionals, with PBE0's charges and bond orders, in our DFT code, 3 runs (15 to 17 atoms): 234 to 385 s each on 8 vCPUs (AMD EPYC, Intel Xeon).", "PBE0-D3(BJ) relaxations and vibrations, in our DFT code (2 atoms): 6 s on 4 vCPUs (AMD EPYC).", "single points in four functionals, with PBE0's charges and bond orders, in our DFT code (2 atoms): 9 s on 4 vCPUs (AMD EPYC).", "PBE0 single points without and with spin–orbit coupling, in our DFT code, 2 runs (15 to 17 atoms): 13 to 72 s each on 8 vCPUs (AMD EPYC).", "CCSD(T) in a triple-zeta basis, and MP2 in a quadruple-zeta one, in our DFT code, 2 runs (15 to 17 atoms): 273 to 864 s each on 32 vCPUs (AMD EPYC).", "CCSD(T) in a triple-zeta basis, and MP2 in a quadruple-zeta one, in our DFT code, in which at least one calculation stopped for want of memory (15 atoms): 312 s on 16 vCPUs (AMD EPYC).", "PBE0 single points without and with spin–orbit coupling, in our DFT code (2 atoms): 3 s on 4 vCPUs (AMD EPYC).", "CCSD(T) in a triple-zeta basis, and MP2 in a quadruple-zeta one, in our DFT code (2 atoms): 3 s on 4 vCPUs (AMD EPYC).", "PBE0-D3(BJ) single points of the two unrelaxed fragments, in our DFT code (15 atoms): 19 s on 8 vCPUs (AMD EPYC)."]}